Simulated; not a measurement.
{"formula": "Sr6Sc2Al4O15", "space_group": "C2", "property": "point defect", "of": {"defect": "Sc vacancy"}, "method": {"name": "r²SCAN supercell at one k-point, searched from several starting structures in PBEsol, corrected for its size, and set against HSE06's band edges", "program": "VASP 6.6.1, with our DFT code for the band edges and the permittivity, and pydefect 0.10.1 for the correction"}, "notes": ["Charges from +3 to −3 were calculated, in a supercell of 108 atoms whose images lie 11.7 Å apart. There, at one mean-value k-point, away from Γ, VASP relaxed 66 defect structures with PBEsol, and then, with r²SCAN, the best at each charge that the defect held. A relaxation stops, often at its first step in the second functional, once it is predicted to gain under 4 meV more in the first or 8 meV in the second, and that gain is counted. One that runs out of steps may have up to 50 meV left. The size correction (after Kumagai and Oba) uses a static permittivity of 13.2 to 18.2 by axis.", "Only the nearest neighbours are listed, so longer bonds may be left out.", "The remaining notes are on the crystal's structure and ground state.", "The gap in r²SCAN is typically 20 to 30% too narrow, by our tests."], "caution": "Some of these results are doubtful; see the notes after them.", "values": {"stable_charges": null, "transition_levels": null, "formation_energy_with_fermi_level_at_valence_band_top_eV": null, "formation_energy_with_fermi_level_in_mid_gap_eV": null}, "structure": {"cell": {"a": 17.215, "b": 5.626, "c": 7.559, "beta": 91.33}, "sites": [["Sr", "2a", 0, 0, 0], ["Sr", "2b", 0, 0.9401, 0.5], ["Sr", "4c", 0.1621, 0.5464, 0.9722], ["Sr", "4c", 0.1736, 0.5268, 0.4983], ["Sc", "4c", 0.1583, 0.0263, 0.2489], ["Al", "4c", 0.0153, 0.5007, 0.2283], ["Al", "4c", 0.1923, 0.0352, 0.7552], ["O", "2a", 0, 0.4846, 0], ["O", "4c", 0.0549, 0.2225, 0.2779], ["O", "4c", 0.0707, 0.6064, 0.6894], ["O", "4c", 0.0874, 0.7222, 0.2537], ["O", "4c", 0.1401, 0.03, 0.9535], ["O", "4c", 0.1616, 0.0296, 0.5303], ["O", "4c", 0.2383, 0.3012, 0.2278], ["O", "4c", 0.2472, 0.3006, 0.7664]], "relaxed_in": "r²SCAN", "starting_structure": "a guess, made by putting other elements into another crystal's structure, and relaxing or resizing it with learned potentials"}, "ground_state": {"method": "r²SCAN", "program": "our DFT code", "energy_above_hull_meV_per_atom": 0, "magnetic_order": "none"}, "notes_on_the_results": {"notes": ["The band edges are HSE06's, by our DFT code, 5.8 eV apart. Aligned by the mean electrostatic potential, HSE06's valence-band top lies 0.77 eV below r²SCAN's, and its conduction-band bottom 0.20 eV above r²SCAN's, whose gap is 4.81 eV with the supercell's settings. Unless it is said below, a deep level stays put while those edges move, so its depth changes by that edge's shift.", "The defect's levels aren't settled, since at a charge of +1 the whole cell rearranged. Started from the same rearrangement, the perfect supercell gains nothing that matters in PBEsol, so the rearrangement is the defect's own, and reaches too far for this cell.", "The study goes on without counting those runs of the defect, so none of the numbers below is settled. As the Fermi level rises through the gap, the defect's charge goes from 0 to −1, then −2, then −3. (0/−1) lies 1.31 eV above the valence-band top and 4.47 eV below the conduction-band bottom. (−1/−2) isn't settled: it comes out 1.58 eV above the valence-band top and 4.19 eV below the conduction-band bottom, but would move towards the trapped hole's level by as much as that one is too deep. The crossing (−1/−3) doesn't depend on that, and lies 1.88 eV above the valence-band top. (−2/−3) lies 2.17 eV above the valence-band top and 3.61 eV below the conduction-band bottom: its hole traps itself on a single O (one with 1 Al and 4 Sr neighbours). That comes from the closed shell's own orbital, counted from the band edge, which avoids the self-interaction that spreads such a carrier. This level moves with that edge, so HSE06's shift is no part of its depth.", "At a charge of −3, its 6 nearest O (at first 2.07 to 2.25 Å away) move by 0.1 to 0.4 Å outwards. At a charge of −1, one O atom nearby moves 3.0 Å, into the empty site, and then has 1 O at 1.54 Å and 1 Al at 1.84 Å. At a charge of 0, with one unpaired electron and 90% of the atoms' spin on three O, one O atom nearby moves 1.6 Å, and then has 1 O at 1.39 Å, while 2 other O atoms move 0.9 to 1.0 Å away from the site. At a charge of −2 the defect has the trapped hole. 64% of its orbital is on one O, with 25% on another O nearby. The first O's bond to Al, of 1.74 Å, lengthens by 0.10 Å, and its 4 bonds to Sr, of 2.43 to 2.70 Å, lengthen by between 0.00 and 0.25 Å. The O moves 0.27 Å relative to those neighbours.", "Formation energy, not settled: 0.85 eV with the Fermi level in mid-gap (4.45 eV at the valence-band top and −7.81 eV at the conduction-band bottom), under the conditions of growth that favour the defect most, with a chemical potential, counted from the element at 0 K, of −8.39 eV for Sc, in equilibrium with O₂ gas at 1000 K and 1 bar, solid Sr₃Al₄O₉ (structure by analogy) and solid Sr₁₀Al₆O₁₉ from the Materials Project. Under the conditions that favour it least, it costs 7.02 eV more. Where the energy is below zero, the defect would form until it had moved the Fermi level.", "At a charge of −2 the defect can capture an electron from the conduction-band bottom, which frees 3.61 eV. Its luminescence isn't settled, since its levels aren't, so these numbers are only for information. The atoms then move, by 4.7 amu^½ Å in mass-weighted distance, and give 1.71 eV to phonons, so the emission peaks at 1.89 eV. Of that relaxation, 0.36 eV is the correction for the cell's size, mostly for the ions' polarisation beyond it. The motion and its forces are only those within the cell. By the forces that set off that motion, the phonons' mean energy is 53 meV, and so the Huang–Rhys factor is 33. That makes the band 0.71 eV wide at half its height in the cold, and 0.81 eV at 300 K. The two states' parabolas cross 0.52 eV up, which is the classical barrier to capture without light. Any error in HSE06's gap passes into these energies.", "At a charge of +1 and −1 at least one starting structure didn't settle, or rearranged the whole cell, and is left out. At a charge of −1 or above, the vacancy's holes can bond the anions around it in many ways. So further starting structures brought those anions together, or moved one towards the empty site. The most promising new structures, if any, were also relaxed in r²SCAN, and count where it finds them clearly lower. A still lower one isn't ruled out. At a charge of +1, r²SCAN's own state would be stable. It is left out, since this method can't put a further hole's energy on the same footing as the trapped first one's, so the defect may well turn positive.", "These further numbers aren't settled. A state at a charge of +1 isn't counted, since the whole cell rearranged. If it is counted, then by r²SCAN's own states, at +3, +2, +1, 0, −1, −2 and −3, without the trapped one, (+1/0) lies 1.10 eV above the valence-band top."], "on_the_method": {"known_error": "This sort of defect wasn't checked systematically, but donors' levels deeper than 0.1 eV were 0.4 eV from measured ones on average, and anion vacancies' 0.6 eV; formation energies were 0.5 eV off for Schottky and Frenkel pairs, nearly all in halides, and a like calculation of neutral oxygen vacancies was 0.8 eV off."}}, "run_times": {"this_property": ["Our DFT code, r²SCAN single point (27 atoms, 24 k-points): 25 s on 4 vCPUs (Intel Xeon).", "Our DFT code, HSE06 single point with band energies (27 atoms, 15 k-points, bands at 2 k-points): 97 s on 16 vCPUs (Intel Xeon).", "Our DFT code, r²SCAN single point with band energies (27 atoms, 50 k-points, bands at 4 k-points): 13 s on 16 vCPUs (Intel Xeon).", "Our DFT code, r²SCAN DFPT Γ-point phonons, permittivity and Born charges with their ground state (27 atoms, 24 k-points, further k-points of its own for the field's response): 82 s on 16 vCPUs (Intel Xeon).", "pydefect, finite-size charge corrections, 77 runs: 2 to 6 s each on 4 vCPUs, summing to 3.0 min.", "Its runs, timed or not, include those on the perfect crystal, and any on an element, but not those behind its hull of competing phases."]}}